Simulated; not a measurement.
{"formula": "VOCl", "space_group": "Pmmn", "property": "altermagnetism and spin splitting", "method": {"name": "r²SCAN+U+rVV10 (U = 1 eV on V)", "program": "dft", "known_error": "Its classing of a given order agreed with a second analysis for all 137 antiferromagnets in our tests, so it is as sure as the calculated order and structure."}, "notes": ["In the calculated order, spins are opposed in half of the V–V pairs at 3.11 Å and in all at 3.31 Å. The real crystal's pattern can be another.", "The remaining notes are on the crystal's structure and ground state.", "In our tests on oxides, the gap in r²SCAN with a U missed measured ones by 0.5 eV on average, and was about as often too wide as too narrow.", "r²SCAN+U+rVV10 can choose the wrong magnetic order, or give one to a crystal that really has none."], "caution": "The crystal's structure or ground state is in some doubt; see the notes after the results.", "structure": {"origin_choice": 2, "cell": {"a": 3.31, "b": 3.753, "c": 7.917}, "sites": [["V", "2a", 0.25, 0.25, 0.1166], ["O", "2b", 0.25, 0.75, 0.0457], ["Cl", "2b", 0.25, 0.75, 0.6687]], "relaxed_in": "r²SCAN+U+rVV10 (U = 1 eV on V)", "starting_structure": "a measured one from the Crystallography Open Database"}, "values": {"is_altermagnet": false, "largest_spin_moment_within_a_sphere_μB": 1.51}, "measured": ["Measured: ordered moment 1.48 μB (orthorhombic, for V, 4 K).", "Measured: ordered moment 1.3 μB (for V, 2 K, neutron powder diffraction)."], "ground_state": {"method": "r²SCAN+U+rVV10", "program": "dft", "energy_above_hull_meV_per_atom": 0, "magnetic_order": "antiferromagnetic"}, "notes_on_the_results": {"notes": ["It isn't an altermagnet, since a translation takes one spin's atoms to the other's, which makes the two spins' bands the same at every k-point. None of the orders that were searched is one.", "The remaining notes are on the crystal's structure and ground state.", "In its magnetic order, a distortion strains the crystal by up to 0.3%, which is averaged out in the structure that is given."]}}